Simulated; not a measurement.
{"formula": "YGe3", "space_group": "Cmcm", "property": "Seebeck coefficient against doping and temperature", "of": {"carriers": "electrons"}, "method": {"name": "Boltzmann equation at a constant relaxation time, on HSE06's bands with spin–orbit coupling, as our own script fitted them to its levels and r²SCAN's", "program": "The DFT code and BoltzTraP2 26.3.1", "known_error": "In our tests on five undoped semimetals at 300 K, it had the wrong sign in two, and missed the measured coefficients by 8 to 79 μV/K, while it gave another, Fe₂VAl, a false gap of about 1 eV. In later tests with the DFT code on ScAs and WSi₂, whose bands overlap by over 1 eV, it had the right signs, and missed their small coefficients by up to 7 μV/K. Our only test on a doped crystal whose bands overlap by over 0.1 eV in r²SCAN was Cu₃SbSe₄, which is really a semiconductor, and there it missed measured coefficients by up to 370 μV/K."}, "notes": ["Each mass is that of one parabolic band with as many electrons and the same conductivity or Seebeck coefficient. Those are of the electrons alone, and count the undoped crystal's own among them.", "The values without an axis are for grains of all orientations side by side.", "While one sign of carrier conducts, the coefficient depends on how the relaxation time changes with energy, and not on its length. The second set of values has scattering in proportion to the density of states, which in doped crystals missed measurements by more, nearly always falling short, and sometimes had the wrong sign. Among undoped semimetals it had the measured sign in CoSi, NbP, NbAs, TaAs and ScAs, but on r²SCAN's bands not in Fe₂VAl.", "Doping only moves the Fermi level in the static crystal's bands, which is crude at 10²¹ per cm³. Phonon drag and polarons are left out, and whether the crystal can be so doped or so heated isn't calculated."], "caution": "Some of these results are doubtful; see the notes after them.", "values": {"seebeck_coefficient_microvolt_per_K": null}, "structure": {"cell": {"a": 4.016, "b": 21.129, "c": 3.896}, "sites": [["Y", "4c", 0, 0.0838, 0.25], ["Ge", "4c", 0, 0.4623, 0.25], ["Ge", "4c", 0, 0.6904, 0.25], ["Ge", "4c", 0, 0.8074, 0.25]], "relaxed_in": "r²SCAN", "starting_structure": "a calculated one from the Materials Project"}, "ground_state": {"method": "r²SCAN", "program": "dft", "energy_above_hull_meV_per_atom": 43, "magnetic_order": "none"}, "notes_on_the_results": {"notes": ["The interpolation misses further points by about 17 meV, which is more than our check allows. So the figures are only a guide, and aren't counted as this crystal's values.", "The bands are r²SCAN's, corrected by a fit to HSE06's own levels at 53 k-points. Near the edges the fit misses a point that is left out of it by about 10 meV, on average.", "The bands have an overlap of 3.06 eV, against an overlap of 2.69 eV in r²SCAN with spin–orbit coupling. A narrow gap or an overlap can change much with the method, and these results with it. HSE06 was made self-consistent on a thin k-mesh, which can widen a narrow gap by about 0.05 eV.", "Within 0.3 eV of their bottom, the conduction bands have minima at a point near k = (0.41, 0.01, 0.5) (2 valleys). Here k is in the reciprocal axes of the conventional cell. Valleys with a barrier of under 15 meV between them count as one.", "BoltzTraP2 interpolated the bands from 640 k-points that symmetry leaves distinct, and misses further points in and around the overlap by about 17 meV.", "If the real crystal has a gap, even HSE06 may leave it too narrow or closed, since the structure was relaxed without one, which can move the bonds that set it.", "The undoped crystal's own electrons and holes change the coefficient by 10 μV/K or more up to 10²¹ per cm³ at 300 K, up to 10²¹ at 600 K and up to 10²¹ at 900 K, and the second set's often at heavier doping and lower temperature too. Those values, of which some even have their sign reversed, hang on the overlap, and on giving electrons and holes the same relaxation time.", "The undoped values hang on the overlap, and the coefficient above all on the assumption that electrons and holes have the same relaxation time.", "No doping that was calculated gives the coefficient the carriers' own sign, so they have no power factor."]}, "run_times": {"this_property": ["r²SCAN+SOC single point with band energies, 11 runs (8 atoms, 360 k-points): from 37 s (bands at 10 k-points) to 94 s (bands at 127 k-points) on 16 vCPUs, summing to 12 min.", "Gaussian-process model of a hybrid's correction to the bands, 4 runs: 1 to 2 s each on 4 vCPUs (AMD EPYC), summing to 5 s.", "HSE06+SOC single point with band energies, 3 runs (8 atoms, 32 k-points, light settings): from 5.2 min (bands at 12 k-points) to 9.6 min (bands at 18 k-points) on 16 vCPUs (AMD EPYC), summing to 21 min.", "BoltzTraP2, band interpolation and Boltzmann transport (8 atoms, 14 bands, 640 irreducible k-points): 47 s on 4 vCPUs (AMD EPYC).", "BoltzTraP2, band interpolation and search for valleys (8 atoms, 14 bands, 640 irreducible k-points): 34 s on 4 vCPUs (AMD EPYC).", "Together these used 9.0 vCPU-hours."]}}